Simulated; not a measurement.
{"formula": "Rb5PtO2Se", "space_group": "P4/mmm", "property": "electric field gradients and quadrupole couplings", "method": {"name": "r²SCAN+rVV10", "program": "dft", "known_error": "In our tests on 74 crystals, none a known magnet or with a U, 83 quadrupole couplings lay typically 10% from the measured ones, but small ones can be far off, and in four salts with nearly degenerate d orbitals Fe's Mössbauer splittings were mostly 1.6 to 3 times too large."}, "notes": ["The gradients are for atoms at rest. Vzz is the tensor's principal value of largest size. A coupling is the size of eQVzz/h, for the isotope's tabulated quadrupole moment Q (Stone, IAEA, INDC(NDS)-0833, 2021). A site's number counts its element's sites in the structure's order.", "Spin–orbit coupling is left out, which can move the gradients at and beside Pt. In our tests it moved some heavy elements' by next to nothing, and Bi's in Bi₂Se₃ by over half.", "The remaining notes are on the crystal's structure and ground state.", "Without a U, the gap in r²SCAN+rVV10 of a compound with moments on an open d shell can be several times too narrow.", "The magnetic orders were compared without spin–orbit coupling, which is strong on Pt, and can change which is lowest.", "r²SCAN+rVV10 can choose the wrong magnetic order, or give one to a crystal that really has none."], "caution": "The crystal's structure or ground state is in some doubt; see the notes after the results.", "values": {"sites": {"Rb1": {"Vzz_1e21_V_per_m2": -11.4, "asymmetry": 0.15, "Vzz_axis": "along c (towards a neighbouring O)", "isotope": "87Rb", "quadrupole_coupling_size_MHz": 36.9, "highest_NQR_line_MHz": 18.5}, "Rb2": {"Vzz_1e21_V_per_m2": -11.9, "asymmetry": 0.26, "Vzz_axis": "at right angles to c (towards a neighbouring O)", "isotope": "87Rb", "quadrupole_coupling_size_MHz": 38.5, "highest_NQR_line_MHz": 19.5}, "Pt": {"Vzz_1e21_V_per_m2": null}, "O": {"Vzz_1e21_V_per_m2": -8.4, "asymmetry": 0.09, "isotope": "17O", "quadrupole_coupling_size_MHz": 5.2, "highest_NQR_line_MHz": 1.56}, "Se": {"Vzz_1e21_V_per_m2": 0.177, "asymmetry": 0.26}}}, "structure": {"cell": {"a": 5.523, "c": 9.242}, "sites": [["Rb", "1a", 0, 0, 0], ["Rb", "4i", 0, 0.5, 0.2617], ["Pt", "1b", 0, 0, 0.5], ["O", "2g", 0, 0, 0.2913], ["Se", "1c", 0.5, 0.5, 0]], "relaxed_in": "r²SCAN+rVV10", "starting_structure": "a calculated one from the Alexandria database"}, "ground_state": {"method": "r²SCAN+rVV10", "program": "dft", "energy_above_hull_meV_per_atom": 0, "magnetic_order": "antiferromagnetic"}, "notes_on_the_results": {"notes": ["In 10²¹ V/m², Vzz comes out as +55.1 (asymmetry 0.66) at Pt. That isn't given as a value, since it's what is left of large parts that cancel, on which our codes have disagreed.", "The gradients are those of the magnetic state, whose order, uneven filling of the orbitals or slight distortion can give a site a gradient or an asymmetry that the structure's symmetry forbids. Where it makes a site's atoms differ, the largest is given. Vzz runs from −11.9 to −9.7 at Rb2. An NQR line leaves out the hyperfine field of that order, which would split it.", "The remaining notes are on the crystal's structure and ground state.", "In its magnetic order, a distortion strains the crystal by up to 0.3% and shifts atoms by up to 0.05 Å, which is averaged out in the structure that is given."]}, "run_times": {"this_property": ["r²SCAN+rVV10 single point with electric field gradients (18 atoms, 64 k-points, spin-polarised): 45 s on 16 vCPUs (Intel Xeon)."]}}